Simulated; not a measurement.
{"formula": "Ba3CaF8", "space_group": "I4/mmm", "property": "Bader charges", "method": {"name": "r²SCAN, with Bader's analysis of the density", "program": "our DFT code", "known_error": "In our tests on over 100 crystals, our DFT code's and VASP's mean charges of an element differed by 0.01 e in the median, and by about 0.3 e at most, in perchlorates, where our DFT code's match a calculation with all the electrons."}, "notes": ["A Bader charge is not an oxidation state: in a salt it's usually smaller, and in an alloy it also counts how the atoms share the space.", "Our own script averages the atoms' charges, and gives any maximum of the density on a bond between two like atoms of a non-metal or metalloid to those atoms.", "The remaining notes are on the crystal's structure and ground state.", "The gap of a halide in r²SCAN is typically 25 to 35% too narrow, by our tests."], "values": {"mean_charges_e": {"Ba": 1.71, "Ca": 1.72, "F": -0.86}, "mean_basin_volumes_Å3": {"Ba": 23.8, "Ca": 12.3, "F": 16.0}}, "structure": {"cell": {"a": 6.019, "c": 11.979}, "sites": [["Ba", "2a", 0, 0, 0], ["Ba", "4d", 0, 0.5, 0.25], ["Ca", "2b", 0, 0, 0.5], ["F", "16m", 0.2343, 0.2343, 0.382]], "relaxed_in": "r²SCAN", "starting_structure": "a calculated one from the Alexandria database"}, "ground_state": {"method": "r²SCAN", "program": "our DFT code", "energy_above_hull_meV_per_atom": 38, "magnetic_order": "none"}, "notes_on_the_results": {"notes": ["The basins leave out 2% of the cell, where the density is under 0.001 electrons per bohr³."]}, "run_times": {"this_property": ["Our DFT code, r²SCAN single point with Bader charges (12 atoms, 200 k-points): 9 s on 4 vCPUs (AMD EPYC)."]}}